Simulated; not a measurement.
{"formula": "ZnGa2Te4", "space_group": "P-42m", "property": "refractive index and optical absorption", "method": {"name": "r²SCAN+rVV10 by independent particles, moved to HSE06's gap, without excitons, local fields, phonons or spin–orbit coupling", "program": "dft", "known_error": "In our tests on 54 crystals with direct gaps over 1.2 eV, it missed the refractive index measured below the gap by 3% on average, while Abbe numbers were about a quarter too high, and absorption near the edge was often only half the measured."}, "notes": ["If p, d or f levels of Te form a band edge, spin–orbit coupling mixes them, which can brighten a weak or forbidden transition, though not one that parity forbids, and can shrink the spread between polarisations.", "The onsets share the error of HSE06's gap. In our tests on 150 semiconductors to which it gave 1 to 4 eV, HSE06 missed the measured gap by 0.3 eV on average, and was up to about 1 eV too narrow in ionic ones.", "The remaining notes are on the crystal's structure and ground state.", "Without spin–orbit coupling, a narrow gap in r²SCAN+rVV10 of a compound of Sb, Te, Hg or Tl can be too wide as well as too narrow.", "With spin–orbit coupling a gap in r²SCAN+rVV10 is usually too narrow, so it needn't be nearer the real one than the gap without."], "caution": "Some of these results are doubtful; see the notes after them.", "structure": {"cell": {"a": 5.906, "c": 6.006}, "sites": [["Zn", "1a", 0, 0, 0], ["Ga", "2f", 0.5, 0, 0.5], ["Te", "4n", 0.2679, 0.2679, 0.2324]], "relaxed_in": "r²SCAN+rVV10", "starting_structure": "a calculated one from the Alexandria database"}, "values": {"refractive_index_at_long_wavelengths": 3.0, "electronic_permittivity": 9.01, "refractive_index_at_589_nm": 3.48, "refractive_index_at_589_nm_by_polarisation": {"across c": 3.46, "along c": 3.5}, "birefringence_at_long_wavelengths": 0.042, "birefringence_at_589_nm": 0.043, "abbe_number": null, "onset_of_direct_absorption_at_1_per_μm_eV": 1.59, "onset_above_band_gap_eV": 0.18, "onset_of_direct_absorption_at_10_per_μm_eV": 2.46, "direct_absorption_at_589_nm_per_μm": 5.0, "efficiency_of_an_ideal_solar_cell_0.5_μm_thick_by_direct_absorption_percent": 26.7}, "ground_state": {"method": "r²SCAN+rVV10", "program": "dft", "energy_above_hull_meV_per_atom": 7, "magnetic_order": "none"}, "notes_on_the_results": {"notes": ["Every transition is moved up by 0.41 eV, which makes the least direct gap 1.41 eV, as in HSE06. That is also its band gap.", "The transition across r²SCAN+rVV10's least direct gap, at Γ, is forbidden or nearly so: its Kane energy 2|p|²/m is under 0.01 eV. The first transition at that point whose mean Kane energy is 1 eV or more lies 0.07 eV higher.", "Some polarisation reaches 1 per μm at 1.55 eV, and at 1.63 eV all of them do, a spread of 0.08 eV. By axis, it is first reached at 1.55 eV across c and 1.63 eV along c.", "Up to 8 eV, the mean ε₂, smoothed by 0.1 eV, has peaks of 14 at 4.3 eV and 15 at 5.1 eV.", "Light of 589 nm lies above the direct gap, so the index there is the real part of a complex one, which we haven't tested and which can change fast with the wavelength. The mean index rises by 0.2924 from 656 to 486 nm, for an Abbe number of 8.5, which doesn't count, since the crystal absorbs at or near those wavelengths.", "Sunlight (AM1.5G) offers 32.3 mA/cm² above the band gap of 1.41 eV, of which a film 500 nm thick on a mirror, with no reflection at its front, absorbs 26.1. With only the radiative loss of a perfect absorber with that gap, a film's efficiency would be 26.7%.", "Spin–orbit coupling, which is left out, narrows the least direct gap by 0.28 eV, and may move the onsets by as much. The absorption at 589 nm could then be much stronger. A solar cell's efficiency could be far from this one.", "The remaining notes are on the crystal's structure and ground state.", "The crystal lies 7 meV per atom above another structure of this formula, one from the Materials Project in space group I-4."]}, "run_times": {"this_property": ["HSE06 single point with band energies (7 atoms, 5×5×5 k-mesh, bands at 3 k-points): 25 s on 16 vCPUs (AMD EPYC).", "r²SCAN+rVV10 single point with independent-particle optics (7 atoms, 5×5×5 k-mesh, 89 bands, k·p interpolation between the k-points): 41 s on 4 vCPUs (AMD EPYC).", "r²SCAN+rVV10 single point with independent-particle optics (7 atoms, 5×5×5 k-mesh, 1 k-point for the optics, 12 empty bands): 19 s on 4 vCPUs (AMD EPYC).", "Together these used 11 vCPU-minutes."]}}